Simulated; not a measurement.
{"formula": "TlTaSe3", "space_group": "Pnma", "property": "band gap", "method": {"name": "HSE06, without phonons or spin–orbit coupling, but for the values that name the coupling", "program": "dft", "known_error": "In our tests on 27 semiconductors to which it gave under 1 eV, HSE06 missed the measured gap by 0.2 eV on average."}, "notes": ["HSE06's band edges were sought on its k-mesh, at points where the ground state's bands lie at or near their edges, and where its own levels pointed to a narrower gap. So a place that symmetry doesn't fix is usually taken from those bands, and is only rough.", "The change that spin–orbit coupling makes to the gap is from HSE06 made self-consistent with it.", "Coordinates of k are in the reciprocal axes of the conventional cell."], "caution": "The crystal's structure or ground state is in some doubt; see the notes after the results.", "values": {"band_gap_eV": 0.63, "gap_type": "indirect, but nearly direct", "valence_top_at": "near k = (0.1, 0, 0)", "conduction_bottom_at": "near k = (0.21, 0, 0.02)", "least_direct_gap_eV": 0.65, "least_direct_gap_at": "near k = (0.14, 0, 0.02)", "band_gap_with_spin_orbit_eV": 0.63, "least_direct_gap_with_spin_orbit_eV": 0.65}, "structure": {"cell": {"a": 9.546, "b": 3.633, "c": 14.813}, "sites": [["Tl", "4c", -0.0225, 0.25, 0.1714], ["Ta", "4c", 0.1627, 0.25, 0.5714], ["Se", "4c", 0.027, 0.25, 0.3996], ["Se", "4c", 0.1825, 0.25, -0.0009], ["Se", "4c", 0.257, 0.25, 0.7197]], "relaxed_in": "r²SCAN+rVV10", "starting_structure": "a calculated one from the Materials Project"}, "ground_state": {"method": "r²SCAN+rVV10", "program": "dft", "energy_above_hull_meV_per_atom": 0, "band_gap_eV": 0.36, "band_gap_with_spin_orbit_eV": 0.37, "magnetic_order": "none"}, "notes_on_the_results": {"notes": ["At their nearest, the two edges' k-points lie 0.07 Å⁻¹ apart.", "The coupling changes the ground state's gap by at most a third, and on average narrows its direct gaps by under a third of the least one, so the bands are taken not to be inverted by it.", "The remaining notes are on the crystal's structure and ground state.", "The ground state's band edges weren't searched for again with spin–orbit coupling, so its gap with that may be too wide."]}, "run_times": {"this_property": ["HSE06 single point with band energies (20 atoms, 32 k-points, bands at 5 k-points): 63 s on 32 vCPUs (AMD EPYC).", "HSE06 single point (20 atoms, 32 k-points): 3.7 min on 32 vCPUs (AMD EPYC).", "HSE06 single point with band energies (20 atoms, 10 k-points, bands at 5 k-points): 32 s on 16 vCPUs (AMD EPYC).", "HSE06 single point with band energies (20 atoms, 24 k-points, bands at 5 k-points): 39 s on 32 vCPUs (AMD EPYC).", "HSE06 single point (20 atoms, 10 k-points): 23 s on 16 vCPUs (AMD EPYC).", "HSE06 single point (20 atoms, 24 k-points): 29 s on 32 vCPUs (AMD EPYC).", "HSE06+SOC single point with band energies (20 atoms, 24 k-points, bands at 3 k-points): 6.5 min on 32 vCPUs (AMD EPYC).", "Together these used 6.8 vCPU-hours."]}}